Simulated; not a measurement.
{"formula": "Cs6WP4", "space_group": "P6_3mc", "property": "Bader charges", "method": {"name": "r²SCAN+rVV10, with Bader's analysis of the density", "program": "our DFT code", "known_error": "In our tests on over 100 crystals, our DFT code's and VASP's mean charges of an element differed by 0.01 e in the median, and by about 0.3 e at most, in perchlorates, where our DFT code's match a calculation with all the electrons."}, "notes": ["A Bader charge is not an oxidation state: in a salt it's usually smaller, and in an alloy it also counts how the atoms share the space.", "Our own script averages the atoms' charges, and gives any maximum of the density on a bond between two like atoms of a non-metal or metalloid to those atoms.", "The values leave out spin–orbit coupling."], "caution": "The crystal's structure or ground state is in some doubt; see the notes after the results.", "structure": {"cell": {"a": 10.654, "c": 8.671}, "sites": [["Cs", "6c", 0.1454, 0.8546, 0], ["Cs", "6c", 0.4623, 0.5377, 0.3095], ["W", "2b", "1/3", "2/3", 0.7097], ["P", "2b", "1/3", "2/3", 0.9756], ["P", "6c", 0.2139, 0.7861, 0.6261]], "relaxed_in": "r²SCAN+rVV10", "starting_structure": "a calculated one from the Alexandria database"}, "values": {"mean_charges_e": {"Cs": 0.71, "W": 1.13, "P": -1.34}, "mean_basin_volumes_Å3": {"Cs": 39.4, "W": 17.8, "P": 38.9}}, "ground_state": {"method": "r²SCAN+rVV10", "program": "our DFT code", "energy_above_hull_meV_per_atom": 0, "magnetic_order": "none"}, "notes_on_the_results": {"notes": ["The basins leave out 4% of the cell, where the density is under 0.001 electrons per bohr³.", "The remaining notes are on the crystal's structure and ground state.", "At its size, the gap in r²SCAN+rVV10 is typically 20 to 40% too narrow, by our tests, and can be under half the real one."]}, "run_times": {"this_property": ["Our DFT code, r²SCAN+rVV10 single point with Bader charges (22 atoms, 80 k-points): 39 s on 16 vCPUs (Intel Xeon)."]}}